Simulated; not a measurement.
{"material": "amorphous Hf₅₅Zr₂₉Si₁₆ oxide", "nominal_atomic_percent": {"Hf": 18.33, "O": 66.67, "Si": 5.33, "Zr": 9.67}, "how_its_cells_were_made": "The learned potential PET-MAD-S 1.6 cooled 6 melts of about 100 atoms (starting temperature 4200 to 4500 K) at 93 to 99 K/ps, with its pressure corrected to DFT's, to 45% of their starting temperature, and then to 300 K in a few ps. VASP, in r²SCAN+rVV10 without spin, then relaxed each glass's atoms and volume at 0 K. Springs kept the hot anions from pairing. So fast a quench leaves more disorder than a real glass has, and the composition may really crystallise or unmix.", "cell": "Number 4 of 6. One cell's values scatter about the glass's.", "atoms_in_the_cell": {"Hf": 18, "O": 66, "Si": 5, "Zr": 10}, "structure": {"method": "A learned potential's quench, last relaxed in r²SCAN+rVV10 by our DFT code.", "cubic_cell_side_angstrom": 10.656, "positions_angstrom": {"Hf": [[10.46, 1.75, 9.21], [1.79, 0.97, 5.74], [1.63, 9.7, 0.3], [8.22, 6.04, 10.27], [5.94, 0.07, 2.82], [0.67, 8.58, 5.9], [2.35, 6.59, 2.63], [2.91, 9.75, 3.22], [5.48, 10.03, 10.48], [5.93, 7.02, 1.71], [7.72, 2.83, 1.79], [4.66, 3.76, 2.81], [3.43, 6.68, 5.61], [0.3, 4.73, 0.51], [10.26, 5.94, 4.61], [1.26, 4.13, 7.84], [8.69, 10.52, 0.3], [8.62, 9.21, 7.89]], "O": [[0.11, 5.28, 6.65], [7.32, 9.97, 9.6], [6.76, 2.88, 8.62], [4.63, 10.22, 4.4], [6.93, 4.24, 3.06], [8.09, 7.0, 1.47], [5.22, 8.85, 8.89], [6.96, 8.58, 6.94], [9.59, 10.65, 8.9], [2.72, 1.12, 3.84], [6.22, 9.01, 1.45], [7.28, 3.52, 6.23], [6.48, 3.42, 0.4], [1.54, 8.47, 2.06], [3.96, 0.16, 7.34], [5.37, 6.01, 6.28], [8.96, 1.75, 3.2], [9.87, 3.99, 4.38], [5.07, 1.39, 9.9], [1.27, 9.91, 4.5], [0.21, 5.99, 2.63], [2.57, 2.8, 5.43], [4.21, 10.38, 1.76], [3.44, 7.92, 3.9], [8.78, 7.73, 9.31], [0.76, 2.75, 2.7], [9.84, 8.04, 4.13], [8.94, 9.72, 2.3], [6.19, 6.51, 10.28], [8.43, 5.86, 5.57], [9.8, 5.15, 9.1], [1.73, 5.55, 9.2], [10.01, 7.79, 7.23], [9.0, 4.34, 0.96], [4.99, 3.81, 4.87], [6.65, 0.93, 6.8], [3.43, 10.1, 9.88], [2.19, 5.25, 1.09], [1.63, 0.44, 1.79], [3.36, 5.31, 3.8], [4.27, 3.79, 9.6], [7.08, 0.78, 1.2], [3.23, 2.74, 1.83], [4.72, 2.73, 7.09], [2.02, 7.45, 7.03], [10.34, 9.28, 0.38], [4.93, 5.15, 1.46], [9.99, 2.97, 7.67], [4.01, 6.73, 8.67], [1.7, 8.26, 9.52], [0.0, 1.48, 4.98], [6.12, 6.79, 3.66], [7.42, 5.61, 8.29], [9.54, 9.9, 6.12], [1.43, 0.72, 9.78], [0.93, 3.31, 9.89], [3.03, 4.82, 6.73], [10.43, 6.67, 0.24], [9.32, 1.75, 0.21], [1.4, 6.83, 4.78], [4.36, 8.33, 6.45], [5.81, 2.03, 2.87], [1.79, 2.11, 7.66], [1.61, 10.0, 7.05], [7.18, 10.25, 4.45], [3.85, 7.32, 1.12]], "Si": [[3.83, 3.59, 6.0], [10.24, 2.56, 3.83], [2.11, 1.82, 2.48], [6.37, 2.48, 7.09], [5.64, 2.93, 9.81]], "Zr": [[9.14, 10.35, 4.22], [9.9, 7.89, 1.95], [5.63, 9.97, 6.11], [3.72, 5.7, 10.41], [3.23, 1.27, 8.86], [6.65, 5.27, 4.81], [8.81, 4.6, 7.24], [0.29, 7.0, 8.84], [3.22, 8.79, 8.14], [5.9, 7.02, 8.05]]}}, "density": {"method": "The volume that VASP's r²SCAN+rVV10 gave after the learned potential's quench.", "known_error": "It was 4% from the measured density (root mean square) in 45 oxide glasses and dense films.", "g_per_cm3": 7.3}, "thermal_conductivity": {"method": "Calculated by the harmonic theory of Allen and Feldman, in r²SCAN+rVV10 without spin, by our plane-wave PAW DFT code. That relaxed the cell's atoms again at its volume, to 0.003 eV/Å, and found its force constants by perturbation theory, at 500 eV and Γ. They were interpolated to 4×4×4 wavevectors, with the long-ranged forces of the Born charges. A mode's diffusivity sums its couplings to the others by the heat flux, and we gave that sum's delta function a Gaussian's standard deviation of 1.2 meV, which is four spacings of the lower half of the modes. The modes have Bose–Einstein statistics, and the structure is frozen at every temperature. Anharmonicity, the long free paths of sound waves, any electrons' heat and a film's interfaces are left out.", "known_error": "It usually reads low, and it failed its check on films. For about 55 bulk oxide glasses at room temperature, it gave a median 0.8 of the measured value, and 0.65 to 1.1 for eight in ten. About a quarter of those were measured as diffusivities, which we multiplied by our own heat capacities. For 19 oxide and nitride films the median was 0.8 too, but that range was 0.5 to 1.6, and it predicted the changes between one laboratory's films no better than assuming none. In–Zn and In–Ga–Zn oxides read 0.45 to 0.75, and no oxide of Hf or Zr could be checked. Other temperatures are nearly unchecked, and the cold values can be much lower still, as Si₃N₄'s was at 100 K.", "cautions": ["Some of these results are doubtful; see the notes after them."], "at_300_k_w_per_m_k": 0.869, "along_x_y_and_z_at_300_k_w_per_m_k": [0.846, 0.872, 0.888], "by_temperature_w_per_m_k": {"100 K": 0.427, "150 K": 0.595, "200 K": 0.718, "250 K": 0.806, "300 K": 0.869, "400 K": 0.948, "500 K": 0.992, "600 K": 1.02}, "notes_on_the_results": {"cautions": ["In this cell, some interpolated modes away from Γ are imaginary, and are left out."]}}, "dielectric_response": {"method": "Perturbation theory in r²SCAN+rVV10 by our DFT code, on a shifted 2×2×2 mesh, with the ions' part from the harmonic modes at Γ. One soft mode can dominate that part in a cell.", "known_error": "These weren't themselves checked against measurements. In 356 oxide cells both constants were a median 2% above those of a method in VASP, whose static constant erred by about 25% against measured oxides. That one was 1.6 to 1.8 times too high for five of nine films with much La or Zr, and only 0.4 to 0.6 of the four highest measured constants, those of Nb₂O₅, SrTa₂O₆, LaLuO₃ and a bismuth borate.", "electronic_dielectric_constant": 4.24, "static_dielectric_constant": 21.1, "mean_born_charges_e": {"Hf": 4.99, "O": -2.4, "Si": 3.59, "Zr": 5.05}}, "run_times": ["r²SCAN+rVV10 relaxation, perturbation theory with a field and Allen–Feldman sums in our DFT code (99 atoms): 648 s on 16 vCPUs (AMD EPYC)."]}